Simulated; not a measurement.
{"property": "capture of carriers at a defect's level", "host": "Hf₀.₅Zr₀.₅O₂ in hafnia's polar orthorhombic form, with Hf and Zr in alternate (001) planes", "formula": "HfZrO4", "space_group": "Pc", "defect": "Y on a site of Hf next to Y on a site of Zr", "symbol": "Y_Hf–Y_Zr", "level": "(0/-1)", "series": ["Capture at the levels of Y_Hf–Y_Zr in Hf₀.₅Zr₀.₅O₂ in hafnia's polar orthorhombic form, with Hf and Zr in alternate (001) planes", "Capture at the (0/-1) level of Y_Hf in Hf₀.₅Zr₀.₅O₂ in hafnia's polar orthorhombic form, with Hf and Zr in alternate (001) planes, alone and with a neighbouring defect", "Capture at the (0/-1) level of Y_Zr in Hf₀.₅Zr₀.₅O₂ in hafnia's polar orthorhombic form, with Hf and Zr in alternate (001) planes, alone and with a neighbouring defect"], "method": "Every value is calculated by DFT, and not measured, in our plane-wave PAW DFT code. Each is under its method's name: the screened hybrid HSE06; DD-r²SCAN, which is r²SCAN with a share of 1/ε∞ = 0.205 of unscreened exact exchange; the middle-range hybrid HISS; or plain r²SCAN, whose gap is too narrow. The cell has 144 sites, on r²SCAN's lattice, with one mean-value k-point and smooth cutoffs centred on 510 eV (HSE06 and HISS) and 540 eV (DD-r²SCAN and r²SCAN). Each charge's start came from a search of many sites, shapes and spins in r²SCAN and HSE06, on an earlier build. HSE06 relaxed those starts. To find two states that a downhill path joins, one charge's structure is then given the other charge and relaxed. Each method relaxed both states at those spins, and followed each along the line through the minima, with closed shells kept unpolarised. Lower electronic states were searched for at both minima's structures, and not at the other points. The points take a looser SCF tolerance than the default, which moved a test's energy by under 0.2 meV. Where the carrier leaves its orbital on the defect, the difference of the two curves is extended as a straight line. Levels have Kumagai and Oba's correction (Phys. Rev. B 89, 195205), and count from that method's own band edges. The ions beyond the cell are added, as a second vibration that a point charge displaces, to the relaxation energies, Huang–Rhys factors, light, barriers and cross-sections. Cross-sections follow Alkauskas, Yan and Van de Walle (Phys. Rev. B 90, 075202), on each method's anharmonic curves. All take HSE06's electron–phonon coupling with the bands within 26 meV of the edge, uncorrected for the cell's charge, and a point charge's Sommerfeld factor at HSE06's harmonic mean mass. That analysis is by our own code. There is no spin–orbit coupling, dispersion term, vibrational entropy or narrowing of the gap by vibrations.", "lab_check": {"result": "This kind missed most of the marks that were set before it was compared with measurements. Only its levels passed. The figures are HSE06's, mostly for Si, Ge and GaN, and no gate oxide or silicon nitride was checked.", "levels": "Passed in HSE06 and DD-r²SCAN, and missed in the other two. 55 of 57 were found, and missed by 0.13 eV on average (10% of the gap), and by up to 0.67. DD-r²SCAN's missed by 0.13, HISS's by 0.18 and r²SCAN's by 0.28. Differences within a host missed by 0.14 eV, which is 90% of their mean size, though those over 0.2 eV had the right sign in 93% of pairs. The only three in oxides (Ga₂O₃ and ZnO) were all about 0.4 eV too shallow (34 to 71% of their depth). HSE06's gaps of GaN and AlN are 8% too narrow, and the other hybrids' 5 to 16% too wide. Oxides' gaps may be further off.", "relaxation_energies": "Missed. 20 were too large by 0.17 eV on average (53% of the measured mean), as an offset and not a factor, and the other hybrids' were larger still. In GaN about 0.07 eV of that comes from how the measured ones are defined. Changes within a host were good to 28%, and those over 0.1 eV had the right sign in 96% of pairs. Ten phonon energies were 37% too low, largely as they leave out the ions beyond the cell.", "light": "Missed. All 16 energies were too low, by 0.45 eV on average (17%; DD-r²SCAN's missed by 12% and HISS's by 11%) and by up to 1.3 in ZnO, though changes over 0.2 eV within a host all had the right sign. Ten widths in GaN were within 11% on average, but their order was unreliable.", "cross_sections": "Missed badly. 30 of 44 got a value. The 16 that release under three times their relaxation energy were off by a median factor of 10, and by up to 10⁵. The other 14 were off by a median factor of about 6,000, and by up to 10¹⁰ or more, nearly all too low, as were all 7 at attractive centres.", "barriers": "Missed. The cross-sections' own had a value for only 11, which missed by 0.02 eV on average, or as much as their size. Of the 16 classical barriers on the curves, 8 were under 0.1 eV, and the rest were 0.12 to 2.3 eV. So a high barrier or a small cross-section here doesn't show that the real capture is slow."}, "known_error": "A random sample, of 69 levels of 25 defects, was repeated in HSE06 in a cell about twice as large, at one k-point. In gaps over 2 eV the levels moved by 0.3% of the gap on average, the relaxation energies by 1.5% of their mean and the barriers by 5% of theirs. In narrower gaps those were 1.3%, 7% and 27%, the last mostly in a few cases. Cross-sections typically moved under twofold, but at worst by over 10⁵ (in Ge). By the later, fuller set of those repeats, about one in nine distances between the minima, and one in seven Huang–Rhys factors, moved by 10% or more. Searching 26 crossings in all coordinates changed their barriers by about 20% of their mean, and lowered 5 by over 0.1 eV. In a small cell, VASP's HSE06 repeated 172 sums of the two relaxation energies to 0.3% of their mean in the wider gaps, and to 0.5% in the narrower. In one more it ended in another electronic state, and was 55% higher. A barrier that rests on an extended curve is rough. Searching 61 defects again, with three times the random moves, found a lower state at 7 of their 183 stable charges (4%).", "definitions": "Q is the mass-weighted distance along the straight line from the higher charge's minimum (x = 0) to the lower's (x = 1). A charge's relaxation energy is its energy at the other's structure above its own minimum. Its phonon energy is from the cell's curvature along Q about that minimum, and its Huang–Rhys factor counts the phonons in its relaxation. A barrier on the curves is the least classical energy at which the two states meet, with the carrier at its band's edge. Tunnelling or a crossing off the line can make a real activation energy far lower, and a repulsive centre's field adds to it. Marcus's is (released − λ)²/4λ, for the mean relaxation energy λ, where the two are within twofold. A capture is inverted if it releases more than the final charge's relaxation energy. Light's energies are vertical ones, between the level and that band's edge. They're given where they lie in the gap and both charges keep the carrier on the defect, and don't show that it glows. A width is at half height, for a Gaussian. It takes one vibration along the line for all those in the cell, and so is narrower than they would give wherever soft and stiff ones both take part. A cross-section is for direct capture by many phonons alone, into one final structure, and is the coefficient over √(3kT/m), with the density-of-states mass. It leaves out capture through excited or hydrogen-like states, other vibrations, Auger capture and light, so a real one can be far larger. The carrier is taken to be in its band, though many oxides trap holes by themselves. A host's atom between the sites, with an empty site beside it, has sometimes just swung aside by about 1 Å, with its bonds whole. A small v is a vacancy.", "notes_with_values_in_HSE06_unless_they_name_another_method": ["In this host HSE06 traps a hole with no defect, about 0.35 eV from its band's edge. So a defect binds one only by as much as its level is deeper than that.", "Some of these results are doubtful; see the notes after them."], "band_gap_eV": {"HSE06": 5.62, "DD-r²SCAN": 6.33, "HISS": 6.49, "r²SCAN": 4.47}, "level_above_valence_band_eV": {"HSE06": 1.38, "DD-r²SCAN": 1.52, "HISS": 1.9, "r²SCAN": 0.27}, "distance_between_the_minima_u½Å": {"HSE06": 5.04, "DD-r²SCAN": 5.4, "HISS": 5.72, "r²SCAN": 5.17}, "longest_move_of_an_atom_Å": {"HSE06": 0.66, "DD-r²SCAN": 0.67, "HISS": 0.71, "r²SCAN": 0.68}, "part_of_each_relaxation_energy_from_ions_beyond_the_cell_eV": 0.29, "states": [{"charge": 0, "net_spin_μB": 0, "structure_in_HSE06": "One Y lies on a 7-fold site of Hf, with 7 O at 2.22 to 2.34 Å. One Y lies on a 7-fold site of Zr, with 8 O at 2.15 to 2.79 Å. Those two atoms are 3.81 Å apart. Of the host's other atoms, these have drawn together: O–O from 2.72 to 1.46 Å. Of the host's other atoms, these have drawn apart: O–Hf from 2.14 to 3.03 Å.", "relaxation_is_a_rough_one_from_an_extended_curve_in": "HSE06, DD-r²SCAN and r²SCAN", "relaxation_energy_eV": {"HSE06": 2.43, "DD-r²SCAN": 2.52, "HISS": 3.28, "r²SCAN": 1.28}, "phonon_energy_meV": {"HSE06": 65, "DD-r²SCAN": 65, "HISS": 71, "r²SCAN": 60}, "Huang_Rhys_factor": {"HSE06": 36.0, "DD-r²SCAN": 38.0, "HISS": 46.0, "r²SCAN": 20.0}}, {"charge": -1, "net_spin_μB": 1, "structure_in_HSE06": "One Y lies on a 7-fold site of Hf, with 7 O at 2.20 to 2.34 Å. One Y lies on a 7-fold site of Zr, with 8 O at 2.15 to 2.98 Å. Those two atoms are 3.86 Å apart.", "relaxation_is_a_rough_one_from_an_extended_curve_in": "HSE06, DD-r²SCAN, HISS and r²SCAN", "relaxation_energy_eV": {"HSE06": 4.36, "DD-r²SCAN": 4.48, "HISS": 4.84, "r²SCAN": 4.05}, "phonon_energy_meV": {"HSE06": 29, "DD-r²SCAN": 29, "HISS": 30, "r²SCAN": 25}, "Huang_Rhys_factor": {"HSE06": 150.0, "DD-r²SCAN": 150.0, "HISS": 150.0, "r²SCAN": 150.0}}], "electron_capture": {"reaction": "Y_Hf–Y_Zr(0) + e⁻ → Y_Hf–Y_Zr(-1)", "centre": "neutral", "energy_released_eV": {"HSE06": 4.24, "DD-r²SCAN": 4.81, "HISS": 4.59, "r²SCAN": 4.2}, "barrier_rests_on_an_extended_curve_in": "HSE06, DD-r²SCAN, HISS and r²SCAN", "barrier_on_the_curves_eV": {"HSE06": 0.0, "DD-r²SCAN": "0.0 to 0.2, by where the extension begins", "HISS": 0.0, "r²SCAN": "0.0 to 0.2, by where the extension begins"}, "Marcus's_barrier_eV": {"HSE06": 0.05, "DD-r²SCAN": 0.12, "HISS": 0.02}, "no_cross_section": "No usable electron–phonon coupling was obtained."}, "hole_capture": {"reaction": "Y_Hf–Y_Zr(-1) + h⁺ → Y_Hf–Y_Zr(0)", "centre": "attractive", "energy_released_eV": {"HSE06": 1.38, "DD-r²SCAN": 1.52, "HISS": 1.9, "r²SCAN": 0.27}, "barrier_rests_on_an_extended_curve_in": "r²SCAN", "Marcus's_barrier_eV": {"HSE06": 0.3, "DD-r²SCAN": 0.28, "HISS": 0.29}, "no_cross_section": "No usable electron–phonon coupling was obtained."}, "agreement_between_methods": {"the_level_lies": {"in the gap's lower half": "HSE06, DD-r²SCAN, HISS and r²SCAN"}, "the_lower_barrier_on_the_curves_is": {"the electron's": "HSE06 and HISS"}, "the_electron's_capture_is": {"not inverted": "HSE06 and HISS", "inverted": "DD-r²SCAN and r²SCAN"}, "the_hole's_capture_is": {"not inverted": "HSE06, DD-r²SCAN, HISS and r²SCAN"}, "range_of_λ_among_the_hybrids_as_percent_of_its_mean": 18}, "atoms_in_HSE06": {"orbital_that_takes_the_carrier": "By Löwdin's projections at x = 0.5 and one k-point, which can make like atoms differ, it has 43% on O13 (mostly p) and 38% on O14 (mostly p), and 7% on the half of the atoms that is furthest from the defect.", "bonds_and_near_distances_that_change_most_Å_from_0_to_-1": ["O14–O13 1.456 → 2.369", "O14–Hf3 3.032 → 2.273", "O4–Y2 2.790 → 2.979", "Zr1–O13 2.915 → 3.092", "O16–Hf1 2.085 → 2.185", "Zr1–O15 2.143 → 2.238"], "columns": "atom | place at x = 0, in Å from the defect's middle | move to x = 1, in Å | moments at x = 0 and 1, in μB | Bader charges likewise", "nearest_atoms": ["Y1 | 1.42 -0.01 1.28 | 0.02 -0.01 0.01 | 0.00 0.00 | 2.28 2.27", "Y2 | -1.42 0.01 -1.28 | -0.02 -0.02 -0.01 | 0.00 0.01 | 2.28 2.27", "O1 | -0.55 1.76 -2.18 | -0.01 0.01 0.06 | 0.00 0.00 | -1.37 -1.38", "O2 | -0.10 -1.18 0.01 | -0.01 0.01 0.01 | 0.00 0.00 | -1.40 -1.40", "O3 | 0.02 -1.10 2.62 | 0.00 0.00 0.00 | 0.00 0.00 | -1.39 -1.39", "O4 | 0.23 1.61 0.31 | 0.13 0.07 0.07 | 0.00 0.05 | -1.40 -1.37", "O5 | 3.23 1.04 0.47 | 0.02 0.00 0.00 | 0.00 0.00 | -1.38 -1.38", "O6 | -3.25 1.05 -2.13 | -0.05 -0.03 0.05 | 0.00 0.01 | -1.35 -1.36", "O7 | -2.58 -1.46 -2.56 | -0.01 -0.01 -0.02 | 0.00 0.00 | -1.40 -1.41", "O8 | 2.05 1.02 3.20 | 0.00 -0.01 0.02 | 0.00 0.00 | -1.37 -1.37", "O9 | 2.61 -1.48 -0.04 | 0.00 0.01 0.01 | 0.00 0.00 | -1.40 -1.40", "O10 | 0.17 -1.09 -2.59 | 0.00 0.00 0.01 | 0.00 0.00 | -1.39 -1.39", "O11 | 2.76 -1.42 2.56 | 0.00 -0.01 0.02 | 0.00 0.00 | -1.39 -1.39", "O12 | -2.74 -1.41 0.09 | -0.04 0.01 -0.02 | 0.00 0.00 | -1.39 -1.39", "O13 | -2.47 1.25 0.57 | 0.24 -0.12 0.07 | 0.00 0.63 | -0.77 -0.98", "O14 | -3.89 1.56 0.48 | -0.66 0.06 0.06 | 0.00 0.24 | -0.74 -1.25", "Hf1 | -3.81 -0.29 1.44 | -0.02 0.15 -0.10 | 0.00 0.00 | 2.73 2.76", "Zr1 | -4.02 2.73 -1.40 | -0.06 -0.06 0.10 | 0.00 0.00 | 2.72 2.72", "Hf2 | -1.10 2.83 1.28 | 0.00 -0.02 0.01 | 0.00 0.00 | 2.76 2.76", "O15 | -2.52 3.70 -2.58 | -0.01 -0.02 0.04 | 0.00 0.00 | -1.38 -1.39", "O16 | -2.53 -1.45 2.60 | -0.01 0.04 -0.03 | 0.00 0.00 | -1.38 -1.39", "Hf3 | -6.54 2.75 1.36 | 0.13 -0.06 -0.06 | 0.00 0.01 | 2.75 2.77"]}, "curves_in_HSE06": {"columns": "x | Q in u½Å | the cell's energy in eV above its own minimum, of Y_Hf–Y_Zr(0) | of Y_Hf–Y_Zr(-1). Brackets mark a point that the curve leaves out, as one charge's electrons are changing their state there or before it, and a dash one that wasn't obtained.", "points": ["-0.35 | -1.76 | 2.665 | –", "-0.28 | -1.39 | 1.451 | –", "-0.20 | -0.99 | 0.631 | –", "-0.14 | -0.68 | 0.266 | (4.525)", "0.00 | 0.00 | 0.000 | (3.967)", "0.17 | 0.84 | 0.246 | 2.499", "0.33 | 1.68 | 0.756 | 1.354", "0.50 | 2.52 | 1.294 | 0.658", "0.67 | 3.36 | 1.713 | 0.264", "0.83 | 4.20 | 1.940 | 0.063", "1.00 | 5.04 | (2.016) | 0.000", "1.25 | 6.29 | (2.108) | 0.164", "1.46 | 7.35 | (2.464) | 0.679", "1.62 | 8.15 | (3.128) | 1.467", "1.77 | 8.91 | – | 2.669"]}, "host_crystal": {"primitive_cell_Å": ["0.0000 5.0511 0.0000", "-0.0077 0.0000 5.0781", "5.2654 0.0000 -0.0080"], "supercell_matrix": [[-2, 1, -1], [1, -2, -1], [-1, -2, 1]], "nearest_image_Å": 12.5, "means_over_directions_in_r²SCAN": {"optical_permittivity": 4.88, "static_permittivity": 23.6, "mean_longitudinal_optical_phonon_meV": 83}, "masses_of_one_band_and_valley_in_HSE06": {"electron": {"density_of_states": 1.8, "harmonic_mean": 1.8}, "hole": {"density_of_states": 2.5, "harmonic_mean": 1.7}}}, "notes_on_the_results": {"notes_with_values_in_HSE06_unless_they_name_another_method": ["At the other charge's structure Y_Hf–Y_Zr(0) has a lower electronic state than the one whose values are given: by 1.16 eV in HISS (net spin 2 μB).", "Y_Hf–Y_Zr(-1) is never the lowest charge (a negative U), by at least 0.33 eV: 0 and -2 are equal at 1.05 eV from the valence band's edge.", "When the search's Y_Hf–Y_Zr(0), which is 0.24 eV above the lowest, was given an electron, it relaxed to a state 0.16 eV above the lowest Y_Hf–Y_Zr(-1).", "In HSE06, DD-r²SCAN, HISS and r²SCAN an atom moves by over 0.6 Å, so one straight vibration describes the change only roughly."]}, "run_times": ["HSE06 relaxation and search for lower electronic states in our DFT code, 4 runs (144 atoms): 26 to 43 s each on one H100.", "HSE06 in our DFT code: both charges' relaxations, the points of both curves, and the searches for lower electronic states (144 atoms): 249 s on one H100.", "HSE06 relaxation of the perfect supercell, and band edges in the primitive cell, in our DFT code (144 atoms): 24 s on one H200.", "HSE06 electron–phonon couplings with the band edges in our DFT code (144 atoms): 63 s on one H100.", "DD-r²SCAN in our DFT code: both charges' relaxations, the points of both curves, and the searches for lower electronic states (144 atoms): 359 s on one H100.", "DD-r²SCAN relaxation of the perfect supercell, and band edges in the primitive cell, in our DFT code (144 atoms): 24 s on one H200.", "HISS in our DFT code: both charges' relaxations, the points of both curves, and the searches for lower electronic states (144 atoms): 368 s on one H100.", "HISS relaxation of the perfect supercell, and band edges in the primitive cell, in our DFT code (144 atoms): 34 s on one H200.", "r²SCAN in our DFT code: both charges' relaxations, the points of both curves, and the searches for lower electronic states (144 atoms): 1,005 s on 32 vCPUs (Intel Xeon 6975P-C).", "r²SCAN relaxation of the perfect supercell, and band edges in the primitive cell, in our DFT code (144 atoms): 17 s on 32 vCPUs (AMD EPYC)."]}